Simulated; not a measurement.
{"formula": "La2SiO4Se", "space_group": "Pbcm", "property": "point defect", "of": {"defect": "Mg on La's site", "site": ["La", "4d", 0.3754, 0.5381, 0.25]}, "method": {"name": "DD-RSH-CAM supercell at one k-point, with the atoms held where r²SCAN left them after a search in PBEsol, and corrected for its size", "program": "VASP 6.6.1, with our DFT code for the band gap and the permittivities, and pydefect 0.10.1 for the correction", "known_error": "Four deep acceptors' levels were 0.4 to 1.2 eV deeper than measured."}, "notes": ["This Mg has no valence electron left to give once the defect's charge is −1, so at +1 and +3 the further holes are on the host's atoms. Only the nearest neighbours are listed, so longer bonds may be left out.", "In our tests on nine oxides of Zn, Cd or main-group metals, DD-RSH-CAM's gap was always wider than the measured one, by 0.7 eV on average. So this gap may be too wide, and levels may lie nearer one edge or both than is given.", "The remaining notes are on the crystal's structure and ground state.", "The gap in r²SCAN is typically 20 to 30% too narrow, by our tests."], "caution": "Some of these results are doubtful; see the notes after them.", "structure": {"cell": {"a": 6.303, "b": 7.346, "c": 11.221}, "sites": [["La", "4c", 0.1067, 0.25, 0], ["La", "4d", 0.3754, 0.5381, 0.25], ["Si", "4c", 0.6114, 0.25, 0], ["O", "8e", 0.2341, 0.5789, 0.0325], ["O", "8e", 0.4529, 0.2313, 0.6154], ["Se", "4d", 0.0803, 0.8989, 0.25]], "relaxed_in": "r²SCAN", "starting_structure": "a calculated one from the Materials Project"}, "values": {"host_band_gap_eV": 4.41, "stable_charges": [1, -1], "further_charges_may_be_stable": true, "transition_levels": [{"charges": "+1/-1", "above_valence_band_eV": 1.17, "below_conduction_band_eV": 3.24}]}, "ground_state": {"method": "r²SCAN", "program": "our DFT code", "energy_above_hull_meV_per_atom": 0, "magnetic_order": "none"}, "notes_on_the_results": {"notes": ["Charges from +3 to −1 were calculated, in a supercell of 64 atoms whose images lie 9.7 Å apart. There, at one mean-value k-point, away from Γ, VASP relaxed 16 defect structures with PBEsol, and then, with r²SCAN, the best at each charge that the defect held. A relaxation stops, often at its first step in the second functional, once it is predicted to gain under 4 meV more in the first or 8 meV in the second, and that gain is counted. One that runs out of steps may have up to 50 meV left. The size correction (after Kumagai and Oba) uses a static permittivity of 16 to 32 by axis. Of two sites it is on the one that is lowest at a charge of −1, by 0.34 eV in PBEsol. Its other charges were started only there, and on another site its levels may differ.", "VASP then ran DD-RSH-CAM on six of the defect's structures and on the perfect cell, with the atoms held. Those are the states that were stable in r²SCAN or might become so, and the hybrid hasn't tested any other charge. The valence-band top is the perfect cell's highest level, moved by r²SCAN's step from its k-point to the true top, and the gap of 4.4 eV is DD-RSH-CAM's by our DFT code. DD-RSH-CAM's share of exact exchange falls from 100% at short range to 21% at long range, which is the inverse of the crystal's electronic permittivity, and is half way between at 0.4 Å.", "A charge of +3 isn't counted, since in r²SCAN the last carrier at +2 lies on the host, and is repelled by the defect.", "As the Fermi level rises through the gap, the defect's charge seems to go from +3 to +1, then −1. (+3/+1) isn't settled, and came out 0.50 eV above the valence-band top and 3.91 eV below the conduction-band bottom. It takes more than one electron at once, but there the charge +2 lies 0.02 eV higher, so near that a negative U isn't shown. (+1/−1) lies 1.17 eV above the valence-band top and 3.24 eV below the conduction-band bottom. It takes more than one electron at once (negative U), and there the charge 0 lies 0.22 eV higher.", "Counting from the valence-band top, the study from r²SCAN's energies, in HSE06's gap of 3.8 eV, has (+2/+1) at 0.09 eV; (+1/0) unsettled at 0.57 eV; (0/−1) at 0.80 eV. That puts (+2/+1) 3.67 eV and (0/−1) 2.95 eV below HSE06's conduction-band bottom. That study's energy at a charge of 0 isn't plain r²SCAN's, whose self-interaction tends to spread a carrier. The trapped hole's energy is taken from its orbital, as calculated in the same structure without that carrier. Not all of that study's levels are settled.", "At a charge of −1, it has 4 O at 2.14 to 2.19 Å and 1 Se at 2.69 Å, where La had 6 O at 2.51 to 2.61 Å and 2 Se at 3.05 to 3.24 Å (of which 2 O are now 3.24 Å away and 2 Se are now 4.04 to 4.07 Å away), and lies 0.9 Å off the site. At a charge of +1, it has 4 O at 2.11 to 2.20 Å and 1 Se at 2.68 Å, where La had 6 O at 2.51 to 2.61 Å and 2 Se at 3.05 to 3.24 Å (of which 2 O are now 3.40 Å away and 2 Se are now 3.85 to 4.09 Å away), and lies 0.9 Å off the site, and one Se atom has moved 1.2 Å off its site, and two Se have formed a bond of 2.39 Å. At a charge of +3, it has 6 O at 2.19 to 2.94 Å and 1 Se at 3.01 Å, where La had 6 O at 2.51 to 2.61 Å and 2 Se at 3.05 to 3.24 Å (of which 1 Se is now 4.13 Å away), and lies 0.3 Å off the site, and 4 Se atoms have moved 0.7 to 0.8 Å off their sites, and two Se have formed a bond of 2.38 Å.", "With self-interaction taken out, the study in r²SCAN traps a hole 0.80 eV from the valence-band top, at a charge of 0. Methods can differ by half an eV or more on such a carrier, even on one structure.", "At a charge of +3 at least one starting structure didn't settle, or rearranged the whole cell, and is left out. Much of the conduction-band bottom lies on La, whose 4f levels r²SCAN misplaces, so the defect's levels are less sure than usual."]}, "run_times": {"this_property": ["Our DFT code, r²SCAN DFPT permittivity and Born charges with their ground state (32 atoms, 36 k-points, further k-points of its own for the field's response): 73 s on 16 vCPUs (AMD EPYC).", "Our DFT code, RPA@r²SCAN dielectric matrix at one q-point with its ground state (32 atoms, 2 k-points, 2,167 empty bands, 100 eV screening cutoff): 3.6 min on 16 vCPUs (Intel Xeon).", "Our DFT code, DD-RSH-CAM single point (32 atoms, 16 k-points): 5.7 min on 16 vCPUs (Intel Xeon).", "Our DFT code, r²SCAN single point (32 atoms, 16 k-points): 63 s on 4 vCPUs (AMD EPYC 7R43).", "Our DFT code, HSE06 single point (32 atoms, 16 k-points): 3.7 min on 16 vCPUs (Intel Xeon).", "Our DFT code, r²SCAN single point with band energies (32 atoms, 54 k-points, bands at 4 k-points): 17 s on 16 vCPUs (Intel Xeon).", "Our DFT code, r²SCAN DFPT Γ-point phonons, permittivity and Born charges with their ground state (32 atoms, 36 k-points, further k-points of its own for the field's response): 3.6 min on 16 vCPUs (AMD EPYC).", "pydefect, finite-size charge corrections, 32 runs: 2 to 3 s each on 4 vCPUs (AMD EPYC), summing to 81 s.", "Its runs, timed or not, include those on the perfect crystal, and the semilocal search for the defect's structures."]}}